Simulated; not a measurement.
{"formula": "SrV2O6", "space_group": "C2/m", "property": "point defect", "of": {"defect": "O vacancy", "site": ["O", "4i", 0.0244, 0, 0.6794]}, "method": {"name": "HSE06 supercell at one k-point, with the atoms held where r²SCAN left them after a search in PBEsol, and corrected for its size, with a higher spin's energy counted from its closed shell's by a second code", "program": "VASP 6.6.1, with our DFT code for the band gap and the permittivities, our DFT code for the energy of a higher spin against its closed shell, and pydefect 0.10.1 for the correction", "known_error": "Seven anion vacancies' levels were 0.5 eV from measured ones on average. None of those checks against measurement had a state whose energy was counted from its closed shell's by a second code, as one is here."}, "notes": ["In such a compound of V, HSE06's gap may be too wide as well as too narrow, and the levels' depths err with it.", "The remaining notes are on the crystal's structure and ground state.", "In our tests on thirteen oxides of pentavalent V, the gap in r²SCAN was from 13% narrower than the measured one to 30% wider, and more often wider."], "caution": "Some of these results are doubtful; see the notes after them.", "structure": {"cell": {"a": 9.298, "b": 3.635, "c": 7.397, "beta": 109.35}, "sites": [["Sr", "2a", 0, 0, 0], ["V", "4i", 0.1858, 0, 0.6307], ["O", "4i", 0.0244, 0, 0.6794], ["O", "4i", 0.3019, 0, 0.4355], ["O", "4i", 0.3184, 0, 0.8488]], "relaxed_in": "r²SCAN", "starting_structure": "a calculated one from the Alexandria database"}, "values": {"host_band_gap_eV": 4.0, "stable_charges": [2, 1, 0], "further_charges_may_be_stable": true, "transition_levels": [{"charges": "+2/+1", "above_valence_band_eV": 1.81, "below_conduction_band_eV": 2.19}, {"charges": "+1/0", "above_valence_band_eV": 2.46, "below_conduction_band_eV": 1.54}]}, "ground_state": {"method": "r²SCAN", "program": "our DFT code", "energy_above_hull_meV_per_atom": 33, "magnetic_order": "none"}, "notes_on_the_results": {"notes": ["The perfect crystal gains by a distortion that a defect or a carrier set off in another calculation, so it is probably unstable at 0 K, and these numbers are for the undistorted form.", "Charges from +2 to 0 were calculated, in a supercell of 72 atoms whose images lie 9.8 Å apart. There, at one mean-value k-point, away from Γ, VASP relaxed seven defect structures with PBEsol, and then, with r²SCAN, the best at each charge that the defect held. A relaxation stops, often at its first step in the second functional, once it is predicted to gain under 4 meV more in the first or 8 meV in the second, and that gain is counted. One that runs out of steps may have up to 50 meV left. The size correction (after Kumagai and Oba) uses a static permittivity of 9 to 32 by axis. Of three sites it is on the one that is lowest at a charge of +2, by 0.08 and 0.36 eV in PBEsol. Its other charges were started only there, and on another site its levels may differ.", "VASP then ran HSE06 on three of the defect's structures and on the perfect cell, with the atoms held. Those are the states that were stable in r²SCAN or might become so, and the hybrid hasn't tested any other charge. The valence-band top is the perfect cell's highest level, moved by r²SCAN's step from its k-point to the true top, and the gap of 4.0 eV is HSE06's by our DFT code.", "As the Fermi level rises through the gap, the defect's charge goes from +2 to +1, then 0. (+2/+1) lies 1.81 eV above the valence-band top and 2.19 eV below the conduction-band bottom. (+1/0) lies 2.46 eV above the valence-band top and 1.54 eV below the conduction-band bottom. No negative state was found to be stable in the gap.", "At a charge of +2, its nearest V (at first 1.66 Å away) moves about 0.35 Å outwards. At a charge of +1, with one unpaired electron and 77% of the atoms' spin on one V, its nearest V (at first 1.66 Å away) moves about 0.15 Å outwards. At a charge of 0, with two unpaired electrons and 85% of the atoms' spin on two V, its nearest V (at first 1.66 Å away) moves about 0.05 Å outwards.", "Where a closed shell's last filled and first empty orbitals lay close in energy and were at least partly localised, our DFT code relaxed it in r²SCAN both without spin and as a triplet. For the charge of 0, where they lay 0.13 eV apart, the triplet was then relaxed in VASP too, and there it lies 0.52 eV lower than the closed shell, and so takes its place. Our DFT code then ran HSE06 on both spins, each held at its own structure in r²SCAN. The higher spin's energy is VASP's for the closed shell plus our DFT code's difference, and its atoms' spins are our DFT code's, by Hirshfeld's partition. In HSE06 the triplet at 0 is 1.45 eV lower than the closed shell, and takes its place. No state with opposed spins and no net moment was sought.", "At a charge of 0, HSE06 leaves a force of 1.3 eV/Å, net of any in the perfect cell, on an atom, so that state might gain up to some tenths of an eV by relaxing.", "No run was made at a negative charge, since the search stops where PBEsol shows no level of the defect's own for more electrons, so such a state isn't ruled out.", "Each charge's spin was chosen at a k-point that splits degenerate levels, and in PBEsol unless another came close there or a triplet was run as above, so a higher one may be the true one.", "The remaining notes are on the crystal's structure and ground state.", "The crystal lies 33 meV per atom above another structure of this formula, a measured one (COD 1540209) in space group Pnma."]}, "run_times": {"this_property": ["Our DFT code, r²SCAN single point (9 atoms, 100 k-points): 10 s on 4 vCPUs (Intel Xeon).", "Our DFT code, HSE06 single point with band energies (9 atoms, 100 k-points, bands at 2 k-points): 44 s on 16 vCPUs (AMD EPYC).", "Our DFT code, r²SCAN single point with band energies (9 atoms, 192 k-points, bands at 4 k-points): 12 s on 4 vCPUs (Intel Xeon).", "Our DFT code, r²SCAN DFPT Γ-point phonons, permittivity and Born charges with their ground state (9 atoms, 120 k-points, further k-points of its own for the field's response): 17 s on 16 vCPUs (AMD EPYC).", "pydefect, finite-size charge corrections, 10 runs: 2 to 3 s each on 4 vCPUs, summing to 21 s.", "Our DFT code, r²SCAN relaxation of a supercell's atoms, to compare its spins, 2 runs (71 atoms, 1 k-point, 5 steps): 2.1 min and 4.7 min (spin-polarised) on 4 vCPUs (Intel Xeon).", "Our DFT code, HSE06 single point of a supercell, to compare its spins, 2 runs (71 atoms, 1 k-point): 5.9 min and 10 min (spin-polarised) on 4 vCPUs (Intel Xeon).", "Its runs, timed or not, include those on the perfect crystal, and the semilocal search for the defect's structures."]}}